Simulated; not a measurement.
{"formula": "La3MgIn2", "space_group": "P-3m1", "property": "orbital make-up of the electronic states", "method": {"name": "r²SCAN, with Löwdin's projections of the states", "program": "our DFT code", "known_error": "In our tests on 61 crystals, our DFT code and VASP agreed within 0.05 eV on a centre and 1 point on a share nine times in ten, but another choice of orbitals often changes a share by 10 to 60% of itself, and typically moves a centre by 0.1 eV, or by 0.3 for an early metal's d and 0.7 for a metal's p."}, "notes": ["Our DFT code projects the states on free atoms' orbitals, made orthogonal by Löwdin's method, and our own script averages over energy, so counts and shares are approximate.", "A shell's centre is the mean energy of the middle 80% of its filled states, over all its element's atoms, and its marks are the means around their 10% and 90% points. Its count includes its share of the bonds, so a formally empty shell has one too.", "Energies are from the Fermi level, and states are counted down to −12 eV, or −17 for La 5d, In 5s and In 5p. A shell may have gaps between its marks, so its centre is a mean and needn't be a level. Weight in a distant band can pull a mark far out, and the centre too.", "Densities of states are of both spins, and are converged to about 5%, except beside narrow peaks and in dips. Those at the Fermi level are averaged over about 0.1 eV, so beside a steep edge they take in its tail.", "The rest of the states lies in shells that aren't named, such as most elements' outer s, or in no orbital, as between the atoms. Most metals' empty p shells aren't projected on, so their neighbours' counts and shares take in part of that weight.", "The d shell of La is wide enough to take in part of the neighbours' states, so its weight in the filled states and at the Fermi level can be too high.", "The f shell of La is empty in the free atom, so its count is mixed in from other states, and its weight in the filled states and at the Fermi level depends much on the projection.", "These states are calculated without spin–orbit coupling, which would split In 5p."], "structure": {"cell": {"a": 5.604, "c": 13.741}, "sites": [["La", "2c", 0, 0, 0.2469], ["La", "2d", "1/3", "2/3", 0.0786], ["La", "2d", "1/3", "2/3", 0.5806], ["Mg", "2d", "1/3", "2/3", 0.3302], ["In", "1a", 0, 0, 0], ["In", "1b", 0, 0, 0.5], ["In", "2d", "1/3", "2/3", 0.8234]], "relaxed_in": "r²SCAN", "starting_structure": "a calculated one from the Alexandria database"}, "values": {"filled_shells": {"La 5d": {"electrons_per_atom": 2.3, "centre_eV": -1.43, "lower_mark_eV": -4.4, "upper_mark_eV": -0.2}, "La 4f": {"electrons_per_atom": 0.1, "centre_eV": -0.83, "lower_mark_eV": -2.6, "upper_mark_eV": -0.2}, "In 5s": {"electrons_per_atom": 1.2, "centre_eV": -5.29, "lower_mark_eV": -5.9, "upper_mark_eV": -3.9}, "In 5p": {"electrons_per_atom": 2.2, "centre_eV": -1.34, "lower_mark_eV": -3.0, "upper_mark_eV": -0.3}}, "states_at_the_fermi_level_per_eV_per_atom": 0.72, "mean_states_per_eV_per_atom_in_ranges_from_the_fermi_level": {"−1.5 to 0 eV": 0.88, "−0.3 to 0 eV": 0.95, "0 to 0.3 eV": 0.63, "0 to 1.5 eV": 1.15}, "shares_at_the_fermi_level_percent": {"La 5d": 71, "In 5p": 13, "La 4f": 6, "In 5s": 2, "the rest": 9}, "states_at_the_fermi_level_per_eV_per_atom_of_its_element": {"La 5d": 1.02, "La 4f": 0.082, "In 5s": 0.033, "In 5p": 0.29}}, "ground_state": {"method": "r²SCAN", "program": "our DFT code", "energy_above_hull_meV_per_atom": 28, "magnetic_order": "none"}, "notes_on_the_results": {"notes": ["Within 1.5 eV of the Fermi level the density of states, per eV and atom and averaged over about 0.1 eV, is highest (2.02) at +0.90 eV. Within 1.5 eV of the Fermi level it is lowest (0.29) at +0.40 eV."]}, "run_times": {"this_property": ["Our DFT code, r²SCAN single point with density of states (12 atoms, 192 k-points, 980-point k-mesh for the density of states): 29 s on 16 vCPUs (AMD EPYC)."]}}